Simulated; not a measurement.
{"formula": "NbSe3", "space_group": "P2_1/m", "property": "electric field gradients and quadrupole couplings", "method": {"name": "r²SCAN+rVV10", "program": "dft", "known_error": "In our tests on 74 crystals, 83 quadrupole couplings of various elements lay typically 10% from the measured ones, and within 25% four times in five, though small ones can be far off."}, "notes": ["The gradients are for atoms at rest. Vzz is the tensor's principal value of largest size. A coupling is the size of eQVzz/h, for the isotope's tabulated quadrupole moment Q (Stone, IAEA, INDC(NDS)-0833, 2021). A site's number counts its element's sites in the structure's order.", "The remaining notes are on the crystal's structure and ground state.", "A crystal with this formula and space group has been made, but this one began from another, predicted structure, and needn't have the same arrangement of atoms."], "caution": "Some of these results are doubtful; see the notes after them.", "values": {"sites": {"Nb1": {"Vzz_1e21_V_per_m2": 2.11, "asymmetry": 0.88, "Vzz_axis": "along b", "isotope": "93Nb", "quadrupole_coupling_size_MHz": 16.3, "highest_NQR_line_MHz": 2.55}, "Nb2": {"Vzz_1e21_V_per_m2": 1.91, "asymmetry": 0.3, "Vzz_axis": "at 79° to its shortest bond (to Se)", "isotope": "93Nb", "quadrupole_coupling_size_MHz": 14.8, "highest_NQR_line_MHz": 2.44}, "Se1": {"Vzz_1e21_V_per_m2": 5.51, "asymmetry": 0.22}, "Se2": {"Vzz_1e21_V_per_m2": 8.26, "asymmetry": 0.53}, "Se3": {"Vzz_1e21_V_per_m2": 15.7, "asymmetry": 0.18}, "Se4": {"Vzz_1e21_V_per_m2": 42.8, "asymmetry": 0.06}, "Se5": {"Vzz_1e21_V_per_m2": -10.9, "asymmetry": 0.33}, "Se6": {"Vzz_1e21_V_per_m2": 12.4, "asymmetry": 0.11}}}, "structure": {"cell": {"a": 9.907, "b": 3.505, "c": 10.504, "beta": 106.47}, "sites": [["Nb", "2e", 0.0481, 0.25, 0.329], ["Nb", "2e", 0.3745, 0.25, 0.8067], ["Se", "2e", 0.1198, 0.25, 0.6011], ["Se", "2e", 0.4248, 0.25, 0.0845], ["Se", "2e", 0.5785, 0.25, 0.3633], ["Se", "2e", 0.7418, 0.25, 0.6168], ["Se", "2e", 0.7994, 0.25, 0.1312], ["Se", "2e", 0.9181, 0.25, 0.8447]], "relaxed_in": "r²SCAN+rVV10", "starting_structure": "a guess, made by putting other elements into another crystal's structure, and relaxing or resizing it with learned potentials"}, "ground_state": {"method": "r²SCAN+rVV10", "program": "dft", "energy_above_hull_meV_per_atom": 0, "magnetic_order": "none"}, "notes_on_the_results": {"notes": ["By Löwdin's projections, Nb1's d orbitals hold 4.03 electrons, and dxy + dx²−y² − (dxz + dyz)/2 − dz² is +0.05, with z along the axis of Vzz; Nb2's d orbitals hold 3.99 electrons, and dxy + dx²−y² − (dxz + dyz)/2 − dz² is +0.08, with z along the axis of Vzz. These counts move charge from anions to cations, so they compare only between sites with like neighbours, and to about 0.03 electron. A positive imbalance makes Vzz more positive, but uneven p orbitals, which aren't counted, often outweigh it.", "At Se1, Se2, Se3, Se4, Se5 and Se6, a coarser mesh of k-points may change the gradient by up to a quarter, or by 0.04 × 10²¹ V/m² where it is small.", "Where the asymmetry is near 1, Vzz's sign and axis say little."]}, "run_times": {"this_property": ["r²SCAN+rVV10 single point with electric field gradients, 2 runs (16 atoms): 24 s (528 k-points) and 26 s (264 k-points) on 16 vCPUs (AMD EPYC).", "r²SCAN+rVV10 single point (16 atoms, 264 k-points): 34 s on 16 vCPUs (AMD EPYC).", "Together these used 22 vCPU-minutes."]}}